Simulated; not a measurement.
{"formula": "BeSc6Br10", "space_group": "P-1", "property": "electric field gradients and quadrupole couplings", "method": {"name": "r²SCAN+rVV10", "program": "dft", "known_error": "In our tests on 74 crystals, none a known magnet or with a U, 83 quadrupole couplings lay typically 10% from the measured ones, but small ones can be far off, and in four salts with nearly degenerate d orbitals Fe's Mössbauer splittings were mostly 1.6 to 3 times too large."}, "notes": ["The gradients are for atoms at rest. Vzz is the tensor's principal value of largest size. A coupling is the size of eQVzz/h, for the isotope's tabulated quadrupole moment Q (Stone, IAEA, INDC(NDS)-0833, 2021). A site's number counts its element's sites in the structure's order.", "The gradients are those of the magnetic state, whose order, uneven filling of the orbitals or slight distortion can give a site a gradient or an asymmetry that the structure's symmetry forbids. Where it makes a site's atoms differ, the largest is given. An NQR line leaves out the hyperfine field of that order, which would split it.", "The remaining notes are on the crystal's structure and ground state.", "r²SCAN+rVV10 can choose the wrong magnetic order, or give one to a crystal that really has none."], "caution": "Some of these results are doubtful; see the notes after them.", "structure": {"cell": {"a": 6.702, "b": 8.489, "c": 8.547, "alpha": 107.52, "beta": 96.95, "gamma": 104.79}, "sites": [["Be", "1a", 0, 0, 0], ["Sc", "2i", 0.0303, 0.7044, 0.9117], ["Sc", "2i", 0.1145, 0.04, 0.7499], ["Sc", "2i", 0.3599, 0.1305, 0.174], ["Br", "2i", 0.0889, 0.3696, 0.8192], ["Br", "2i", 0.2071, 0.7357, 0.647], ["Br", "2i", 0.2664, 0.0894, 0.4632], ["Br", "2i", 0.3557, 0.4541, 0.2725], ["Br", "2i", 0.4543, 0.8163, 0.0907]], "relaxed_in": "r²SCAN+rVV10", "starting_structure": "a guess, made by putting other elements into another crystal's structure, and relaxing or resizing it with learned potentials"}, "values": {"sites": {"Be": {"Vzz_1e21_V_per_m2": -0.034, "asymmetry": 0.63, "isotope": "9Be", "quadrupole_coupling_size_MHz": 0.044, "highest_NQR_line_MHz": 0.023}, "Sc1": {"Vzz_1e21_V_per_m2": -2.98, "asymmetry": 0.4, "isotope": "45Sc", "quadrupole_coupling_size_MHz": 15.8, "highest_NQR_line_MHz": 3.34}, "Sc2": {"Vzz_1e21_V_per_m2": -3.73, "asymmetry": 0.08, "isotope": "45Sc", "quadrupole_coupling_size_MHz": 19.9, "highest_NQR_line_MHz": 4.25}, "Sc3": {"Vzz_1e21_V_per_m2": -3.96, "asymmetry": 0.41, "isotope": "45Sc", "quadrupole_coupling_size_MHz": 21.1, "highest_NQR_line_MHz": 4.44}, "Br1": {"Vzz_1e21_V_per_m2": -14.8, "asymmetry": 0.81, "Vzz_axis": "at 88° to its shortest bond (to Sc)", "isotope": "79Br", "quadrupole_coupling_size_MHz": 111, "highest_NQR_line_MHz": 61.0}, "Br2": {"Vzz_1e21_V_per_m2": 2.9, "asymmetry": 0.25, "Vzz_axis": "at 53° to its shortest bond (to Sc)", "isotope": "79Br", "quadrupole_coupling_size_MHz": 21.7, "highest_NQR_line_MHz": 10.9}, "Br3": {"Vzz_1e21_V_per_m2": -14.5, "asymmetry": 0.84, "Vzz_axis": "at 88° to its shortest bond (to Sc)", "isotope": "79Br", "quadrupole_coupling_size_MHz": 108, "highest_NQR_line_MHz": 60.2}, "Br4": {"Vzz_1e21_V_per_m2": -9.4, "asymmetry": 0.29, "Vzz_axis": "at 88° to its shortest bond (to Sc)", "isotope": "79Br", "quadrupole_coupling_size_MHz": 70.2, "highest_NQR_line_MHz": 35.6}, "Br5": {"Vzz_1e21_V_per_m2": 7.45, "asymmetry": 0.06, "Vzz_axis": "towards a neighbouring Sc", "isotope": "79Br", "quadrupole_coupling_size_MHz": 55.6, "highest_NQR_line_MHz": 27.8}}}, "ground_state": {"method": "r²SCAN+rVV10", "program": "dft", "energy_above_hull_meV_per_atom": 8, "magnetic_order": "antiferromagnetic"}, "notes_on_the_results": {"notes": ["By Löwdin's projections, Br1's p orbital along the axis of Vzz holds 1.90 electrons, and the two across it 1.78 each on average; Br3's p orbital along the axis of Vzz holds 1.90 electrons, and the two across it 1.77 each on average; Br4's p orbital along the axis of Vzz holds 1.87 electrons, and the two across it 1.77 each on average. These counts move charge from anions to cations, so they compare only between sites with like neighbours, and to about 0.03 electron. In our tests an imbalance of under 0.2 electron followed the gradient poorly.", "Where the asymmetry is near 1, Vzz's sign and axis say little.", "The remaining notes are on the crystal's structure and ground state.", "In r²SCAN+rVV10, a gap as narrow as this crystal's is often half the real one, or less."]}, "run_times": {"this_property": ["r²SCAN+rVV10 single point with electric field gradients (34 atoms, 120 k-points, spin-polarised): 2.6 min on 16 vCPUs (AMD EPYC).", "r²SCAN+rVV10 single point (34 atoms, 120 k-points, spin-polarised): 8.7 min on 16 vCPUs (Intel Xeon).", "Together these used 3.0 vCPU-hours."]}}